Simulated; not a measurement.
{"formula": "Ag3ZnF6", "space_group": "P2_1/c", "property": "magnetic ground state among collinear orders", "method": {"name": "r²SCAN", "program": "dft", "known_error": "On insulators without a U in our tests, it told rightly whether a magnet has a net moment or is an antiferromagnet in 124 of 135, missed measured ordered moments by 0.4 μB on average, and gave an order to 9 of 22 that really have none. Its competing phases and elements may have used one too. Put on one zero, their energies agreed within 0.13 meV per atom in nine of ten, but about one magnetic run in fifty ended in another state."}, "notes": ["The moments are spins alone, and a site's is that within a sphere whose radius is about 0.4 of its atom's shortest bond.", "A label such as Ag1 counts that element's sites, in the structure's order."], "caution": "Some of these results are doubtful; see the notes after them.", "structure": {"cell": {"a": 5.454, "b": 5.71, "c": 10.047, "beta": 119.99}, "sites": [["Ag", "2a", 0, 0, 0], ["Ag", "4e", 0.2711, 0.0609, 0.7555], ["Zn", "2d", 0.5, 0, 0.5], ["F", "4e", 0.1838, 0.035, 0.2884], ["F", "4e", 0.2596, 0.6974, 0.0635], ["F", "4e", 0.373, 0.203, 0.0629]], "relaxed_in": "r²SCAN", "starting_structure": "a calculated one from the Alexandria database"}, "values": {"magnetic_order": "antiferromagnetic", "kind_of_order_is_decided_in_this_method": true, "net_moment_μB_per_formula_unit": 0.0, "site_moments_μB": {"Ag1": [0.51, -0.51], "Ag2": [0.03, -0.03], "F2": [0.09, -0.09], "F3": [0.08, -0.08]}, "list_of_orders": [{"order": "the ground state's order (spins opposed in none of the Ag1–Ag1 pairs at 5.45 Å, all at 5.71 Å and half at 5.78 Å)", "energy_meV_per_magnetic_atom": -2.7}, {"order": "spins opposed in all of the Ag1–Ag1 pairs at 5.45 Å, all at 5.71 Å and half at 5.78 Å", "energy_meV_per_magnetic_atom": -0.3}, {"order": "parallel spins", "energy_meV_per_magnetic_atom": 0}, {"order": "spins opposed in all of the Ag1–Ag1 pairs at 5.45 Å, none at 5.71 Å and all at 5.78 Å", "energy_meV_per_magnetic_atom": 1.1}]}, "ground_state": {"method": "r²SCAN", "program": "dft", "energy_above_hull_meV_per_atom": 15}, "notes_on_the_results": {"notes": ["By their coarse meshes of k-points, the list's energies can be several meV off.", "Spins are parallel out to 5.45 Å, and opposed in all of the Ag1–Ag1 pairs at 5.71 Å and in half at 5.78 Å. The spins form (010) layers 2.9 Å apart, two up and two down.", "This is the lowest state found from nine collinear starts. The list's distances and energies, per magnetic atom, are from rougher runs with fewer k-points, on the structure relaxed from parallel spins. With the full k-points, and relaxed only where that promised a gain, this state lies 2.7 meV per magnetic atom below parallel spins. Relaxing this order promised next to no gain, so its structure is the one to which the parallel start relaxed. The list leaves out further states, from +1.2 up. The atoms that count as magnetic here are 1/3 of the Ag.", "Without a U, the gap in r²SCAN of a compound with moments on an open d shell can be several times too narrow."]}}